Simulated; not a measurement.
{"formula": "MgFe2O4", "space_group": "Imma", "property": "a U for most anions' p and metals' d shells, and the gap", "method": {"name": "ACBN0, starting from the crystal as relaxed in r²SCAN+U (U = 2.5 eV on Fe)", "program": "Octopus 16.4; Quantum ESPRESSO 7.5", "run_in": "PBEsol+U by ACBN0", "as_run": ["Octopus calculated a U, less its J, for each shell below, from its own orbitals and occupations by ACBN0, self-consistently in PBEsol, starting from the ground state's magnetic order, without spin–orbit coupling and with no atom moved."], "by_quantity": ["band gap: PBEsol with ACBN0's U's"], "in_general": "ACBN0 gives most anions' p shells and most metals' filled or filling d shells a U, from their Hartree–Fock energy, self-consistently in PBEsol without spin–orbit coupling. Its orbitals aren't orthogonalised, which can change gaps by 1 eV. A magnet starts from its ground state's order, and its orbitals' states aren't searched. On 67 crystals, four magnetic, our tests missed measured gaps by 0.5 eV on average, and by up to 2.4. Octopus calculates the U's and the bands, and Quantum ESPRESSO checks the gap with the same U's. Our own scripts read the gaps from them.", "caveats": ["The real crystal is a cubic spinel that is mostly inverse, with Mg and Fe mixed on the octahedral sites. This is an ordered model of the wholly inverse one, in Imma, whose a and b axes lie at 45° to the cube's."]}, "notes": ["Octopus calculated a U, less its J, for each shell below, from its own orbitals and occupations by ACBN0, self-consistently in PBEsol, starting from the ground state's magnetic order, without spin–orbit coupling and with no atom moved.", "The band edges were sought on the k-mesh, and at the ground state's own edges and nearest valleys."], "values": {"band_gap_by_ACBN0_in_eV": 2.48, "mean_U_of_the_most_electronegative_anion's_p_shell_by_ACBN0_in_eV": 5.8}, "structure": {"cell": {"a": 5.928, "b": 5.93, "c": 8.367}, "sites": [["Mg", "4a", 0, 0, 0], ["Fe", "4c", 0.25, 0.25, 0.25], ["Fe", "4e", 0, 0.25, 0.6194], ["O", "8h", 0, 0.0133, 0.2483], ["O", "8i", 0.2406, 0.25, 0.0117]], "relaxed_in": "r²SCAN+U (U = 2.5 eV on Fe)", "starting_structure": "a guess, made by putting its elements into the structure of NiFe2O4 from the Materials Project"}, "notes_on_the_results": {"notes": ["Hubbard U: Fe1 3d 6.12, Fe2 3d 2.60, O1 2p 5.76 and O2 2p 5.89 eV. No other shell gets one. A state counts towards a U by its share on that shell, so the U is smaller, often by half, where the shell's band mixes with another.", "Band gap: those U's give 2.48 eV (Quantum ESPRESSO, which checks it, gives 2.50 eV). In plain PBEsol, on the same structure, there is no gap.", "Moments in those shells, with the ground state's in atomic spheres after them: Fe1 3d 4.00 (3.94) and Fe2 3d 3.86 (3.78) μB."]}, "run_times": {"this_calculation": ["Octopus, PBEsol ACBN0 self-consistent DFT+U ground state with a second run without U (14 atoms, 4×4×4 k-mesh, 36×36×36 real-space grid, spin-polarised): 4.5 h on 32 vCPUs (Intel Xeon)."]}}